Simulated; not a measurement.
{"formula": "LaY2Sn", "space_group": "P4/mmm", "property": "Bader charges", "method": {"name": "r²SCAN, with Bader's analysis of the density", "program": "our DFT code", "known_error": "In our tests on over 100 crystals, our DFT code's and VASP's mean charges of an element differed by 0.01 e in the median, and by about 0.3 e at most, in perchlorates, where our DFT code's match a calculation with all the electrons."}, "notes": ["A Bader charge is not an oxidation state: in a salt it's usually smaller, and in an alloy it also counts how the atoms share the space.", "Our own script averages the atoms' charges, and gives any maximum of the density on a bond between two like atoms of a non-metal or metalloid to those atoms.", "Electrons between the atoms, as in an electride, count as an atom's unless the density has a maximum there.", "The values leave out spin–orbit coupling."], "caution": "The crystal's structure or ground state is in some doubt; see the notes after the results.", "values": {"mean_charges_e": {"La": 0.49, "Y": 0.84, "Sn": -2.17}, "mean_basin_volumes_Å3": {"La": 29.2, "Y": 23.2, "Sn": 43.8}}, "structure": {"cell": {"a": 4.982, "c": 4.809}, "sites": [["La", "1a", 0, 0, 0], ["Y", "2e", 0, 0.5, 0.5], ["Sn", "1c", 0.5, 0.5, 0]], "relaxed_in": "r²SCAN", "starting_structure": "a calculated one from the Alexandria database"}, "ground_state": {"method": "r²SCAN", "program": "our DFT code", "energy_above_hull_meV_per_atom": 114, "magnetic_order": "ferromagnetic"}, "notes_on_the_results": {"notes": ["The remaining notes are on the crystal's structure and ground state.", "DFT often gives a metal weak moments that the real one lacks, so this one's may not be real."]}, "run_times": {"this_property": ["Our DFT code, r²SCAN single point with Bader charges (4 atoms, 1,792 k-points, spin-polarised): 2.1 min on 4 vCPUs (Intel Xeon)."]}}